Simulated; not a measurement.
{"material": "amorphous Ta₅₄Hf₂₅Zr₂₁ oxide", "nominal_atomic_percent": {"Hf": 7.65, "O": 69.42, "Ta": 16.51, "Zr": 6.42}, "how_its_cells_were_made": "The learned potential PET-MAD-S 1.6 cooled 6 melts of about 99 atoms (starting temperature 4300 to 4500 K) at 95 to 99 K/ps, with its pressure corrected to DFT's, to 45% of their starting temperature, and then to 300 K in a few ps. VASP, in r²SCAN+rVV10 without spin, then relaxed each glass's atoms and volume at 0 K. Springs kept the hot anions from pairing. So fast a quench leaves more disorder than a real glass has, and the composition may really crystallise or unmix.", "cells": 6, "density": {"method": "The volume that VASP's r²SCAN+rVV10 gave after the learned potential's quench.", "known_error": "It was 4% from the measured density (root mean square) in 45 oxide glasses and dense films.", "g_per_cm3": 7.63}, "thermal_conductivity": {"method": "Calculated by the harmonic theory of Allen and Feldman, in r²SCAN+rVV10 without spin, by our plane-wave PAW DFT code. That relaxed each cell's atoms again at its volume, to 0.003 eV/Å, and found its force constants by perturbation theory, at 500 eV and Γ. They were interpolated to 4×4×4 wavevectors, with the long-ranged forces of the Born charges. A mode's diffusivity sums its couplings to the others by the heat flux, and we gave that sum's delta function a Gaussian's standard deviation of 1.1 to 1.2 meV, which is four spacings of the lower half of the modes. The modes have Bose–Einstein statistics, and the structure is frozen at every temperature. Anharmonicity, the long free paths of sound waves, any electrons' heat and a film's interfaces are left out.", "known_error": "It usually reads low, and it failed its check on films. For about 55 bulk oxide glasses at room temperature, it gave a median 0.8 of the measured value, and 0.65 to 1.1 for eight in ten. About a quarter of those were measured as diffusivities, which we multiplied by our own heat capacities. For 19 oxide and nitride films the median was 0.8 too, but that range was 0.5 to 1.6, and it predicted the changes between one laboratory's films no better than assuming none. In–Zn and In–Ga–Zn oxides read 0.45 to 0.75, and no oxide of Hf or Zr could be checked. Other temperatures are nearly unchecked, and the cold values can be much lower still, as Si₃N₄'s was at 100 K.", "numerical_tests": "In tests on three to fourteen oxide cells each, other k-points, a higher cutoff or HSE06 moved the value at 300 K by under 2%. Twice the atoms moved Al₂O₃'s by 2%, and SiO₂'s by −1 ± 8%. VASP's force constants, with our own sum, agreed within 3% in two cells.", "cautions": ["Some of these results are doubtful; see the notes after them."], "at_300_k_w_per_m_k": 0.758, "its_standard_error_over_the_cells": 0.03, "by_cell_at_300_k_w_per_m_k": {"1": 0.855, "2": 0.838, "3": 0.687, "4": 0.754, "5": 0.718, "6": 0.696}, "thermal_diffusivity_at_300_k_mm2_per_s": 0.323, "by_temperature_w_per_m_k": {"100 K": 0.38, "150 K": 0.519, "200 K": 0.623, "250 K": 0.701, "300 K": 0.758, "400 K": 0.833, "500 K": 0.876, "600 K": 0.902}, "notes_on_the_results": {"cautions": ["In cell 5, some interpolated modes away from Γ are imaginary, and are left out."]}}, "minimum_thermal_conductivity": {"method": "Cahill and Pohl's formula, for comparison, with the speeds of sound from Voigt's averages of VASP's r²SCAN+rVV10 elastic constants. For those a learned potential proposed how the ions follow a strain.", "known_error": "For about 75 oxides and nitrides, the value at 300 K was a median 1.0 times the measured one, and 0.7 to 1.6 for eight in ten. Such cells' Young's moduli average about a fifth under the measured ones, so the speeds are probably a tenth low.", "longitudinal_and_transverse_speeds_km_per_s": [4.4, 2.31], "at_300_k_w_per_m_k": 0.83, "at_high_temperature_w_per_m_k": 0.9}, "thermodynamics": {"method": "Our harmonic sums over the same r²SCAN+rVV10 modes of our DFT code, at constant volume.", "known_error": "They weren't checked against measurements. They leave out anharmonicity, expansion, the glass transition and the configurational entropy.", "heat_capacity_j_per_g_k": {"100 K": 0.131, "150 K": 0.194, "200 K": 0.243, "250 K": 0.28, "300 K": 0.307, "400 K": 0.343, "500 K": 0.364, "600 K": 0.377}, "vibrational_entropy_at_300_k_j_per_k_and_mole_of_atoms": 20.1, "zero_point_energy_mev_per_atom": 70.3}, "vibrations": {"method": "Our sums over the same harmonic r²SCAN+rVV10 modes and Allen–Feldman diffusivities of our DFT code, with the cells pooled. A participation ratio is 1 where all atoms share a mode's energy equally.", "known_error": "They weren't checked against measurements. In four cells of various glasses, VASP's wavenumbers agreed within about 5 cm⁻¹ (root mean square). So small a cell describes the lowest band poorly, and overstates a localised mode's participation ratio.", "columns": ["per cent of the modes", "their mean diffusivity in mm²/s", "per cent of the conductivity at 300 K", "their mean participation ratio at Γ", "per cent of the infrared intensity at Γ, by the Born charges of every cell"], "by_wavenumber_per_cm": {"0 to 50": [2.2, 0.753, 6.8, 0.21, 0.1], "50 to 100": [8.0, 0.447, 14.6, 0.25, 0.6], "100 to 150": [9.3, 0.372, 14.0, 0.3, 1.7], "150 to 200": [9.3, 0.324, 11.8, 0.37, 2.9], "200 to 250": [8.5, 0.288, 9.2, 0.38, 4.8], "250 to 300": [7.6, 0.283, 7.7, 0.37, 8.5], "300 to 350": [7.0, 0.284, 6.7, 0.36, 9.6], "350 to 400": [6.8, 0.276, 6.0, 0.34, 10.5], "400 to 450": [6.7, 0.26, 5.2, 0.31, 7.9], "450 to 500": [5.7, 0.237, 3.8, 0.28, 8.2], "500 to 550": [5.0, 0.238, 3.0, 0.24, 7.3], "550 to 600": [4.1, 0.256, 2.4, 0.22, 8.7], "600 to 650": [4.3, 0.265, 2.4, 0.21, 8.4], "650 to 700": [3.9, 0.275, 2.0, 0.23, 7.7], "700 to 750": [2.5, 0.295, 1.2, 0.21, 4.5], "750 to 800": [2.2, 0.381, 1.2, 0.25, 2.6], "800 to 850": [2.3, 0.314, 0.9, 0.2, 2.4], "850 to 900": [2.2, 0.244, 0.6, 0.16, 1.8], "900 to 950": [2.0, 0.168, 0.3, 0.1, 1.5], "950 to 1000": [0.5, 0.083, 0.0, 0.06, 0.4]}}, "dielectric_response": {"method": "Perturbation theory in r²SCAN+rVV10 by our DFT code, on a shifted 2×2×2 mesh, with the ions' part from the harmonic modes at Γ. One soft mode can dominate that part in a cell, so these are medians over every cell.", "known_error": "These weren't themselves checked against measurements. In 356 oxide cells both constants were a median 2% above those of a method in VASP, whose static constant erred by about 25% against measured oxides. That one was 1.6 to 1.8 times too high for five of nine films with much La or Zr, and only 0.4 to 0.6 of the four highest measured constants, those of Nb₂O₅, SrTa₂O₆, LaLuO₃ and a bismuth borate.", "electronic_dielectric_constant": 4.34, "static_dielectric_constant": 21.0, "mean_born_charges_e": {"Hf": 5.28, "O": -2.46, "Ta": 5.84, "Zr": 5.42}}, "run_times": ["r²SCAN+rVV10 relaxation, perturbation theory with a field and Allen–Feldman sums in our DFT code, 6 runs (98 to 102 atoms): 580 to 721 s each on 16 vCPUs (AMD EPYC)."]}